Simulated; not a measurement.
{"formula": "PbO", "space_group": "Pnma", "property": "Seebeck coefficient against doping and temperature", "of": {"carriers": "holes"}, "method": {"name": "Boltzmann equation at a constant relaxation time, on r²SCAN's bands with spin–orbit coupling and without rVV10", "program": "The DFT code and BoltzTraP2 26.3.1", "known_error": "In our only tests with gaps over 1 eV in r²SCAN, on three oxides and TiCoSb, whose gaps reach 2.2 eV, it fell short of all 14 measured coefficients, typically by a third. Our checks add no k-points between the lines that a note describes, so a value can occasionally be off by several times what they show, above all where many bands cross near an edge, as in a supercell."}, "notes": ["Each mass is that of one parabolic band with as many holes and the same conductivity or Seebeck coefficient.", "The values without an axis are for grains of all orientations side by side.", "While one sign of carrier conducts, the coefficient depends on how the relaxation time changes with energy, and not on its length. The second set of values has scattering in proportion to the density of states, which in doped crystals missed measurements by more, nearly always falling short, and sometimes had the wrong sign.", "Doping only moves the Fermi level in the static crystal's bands, which is crude at 10²¹ per cm³. Phonon drag and polarons are left out, and whether the crystal can be so doped or so heated isn't calculated.", "The remaining notes are on the crystal's structure and ground state.", "The gap in r²SCAN+rVV10 is typically 20 to 30% too narrow, by our tests.", "With spin–orbit coupling a gap in r²SCAN+rVV10 is usually too narrow, so it needn't be nearer the real one than the gap without."], "caution": "The crystal's structure or ground state is in some doubt; see the notes after the results.", "structure": {"cell": {"a": 12.053, "b": 3.495, "c": 3.567}, "sites": [["Pb", "4c", 0.1353, 0.25, 0.2416], ["O", "4c", 0.3175, 0.25, 0.1539]], "relaxed_in": "r²SCAN+rVV10", "starting_structure": "a calculated one from the Open Quantum Materials Database"}, "values": {"net_doping_per_cm3": [1e+18, 1e+19, 1e+20, 1e+21], "seebeck_coefficient_microvolt_per_K": {"300 K": [575, 378, 190, 77], "600 K": [688, 490, 298, 147], "900 K": [767, 568, 373, 200]}, "seebeck_coefficient_with_scattering_by_density_of_states_microvolt_per_K": {"300 K": [526, 329, 146, 17], "600 K": [611, 413, 219, 54], "900 K": [669, 471, 275, 99]}, "seebeck_coefficient_by_axis_microvolt_per_K": {"a": {"300 K": [579, 382, 194, 73], "600 K": [686, 488, 295, 136], "900 K": [755, 557, 362, 184]}, "b": {"300 K": [572, 374, 187, 83], "600 K": [696, 499, 308, 171], "900 K": [793, 595, 400, 230]}, "c": {"300 K": [570, 373, 186, 79], "600 K": [684, 486, 294, 147], "900 K": [764, 566, 371, 198]}}, "conductivity_over_relaxation_time_1e18_per_ohm_m_s": {"300 K": [0.016, 0.16, 1.6, 15], "600 K": [0.015, 0.15, 1.5, 14], "900 K": [0.013, 0.13, 1.3, 12]}, "conductivity_over_relaxation_time_by_axis_1e18_per_ohm_m_s": {"a": {"300 K": [0.024, 0.24, 2.4, 24], "600 K": [0.023, 0.23, 2.3, 21], "900 K": [0.02, 0.2, 2.0, 18]}, "b": {"300 K": [0.01, 0.1, 1.0, 9.0], "600 K": [0.0098, 0.098, 0.98, 9.5], "900 K": [0.0096, 0.096, 0.96, 9.5]}, "c": {"300 K": [0.013, 0.13, 1.3, 11], "600 K": [0.012, 0.12, 1.2, 11], "900 K": [0.011, 0.11, 1.1, 9.8]}}, "undoped_seebeck_coefficient_microvolt_per_K": {"900 K": -858}, "undoped_seebeck_coefficient_with_scattering_by_density_of_states_microvolt_per_K": {"900 K": -1091}, "undoped_seebeck_coefficient_by_axis_microvolt_per_K": {"a": {"900 K": -492}, "b": {"900 K": -984}, "c": {"900 K": -985}}, "undoped_conductivity_over_relaxation_time_1e18_per_ohm_m_s": {"900 K": 5.3e-05}, "undoped_conductivity_over_relaxation_time_by_axis_1e18_per_ohm_m_s": {"a": {"900 K": 4.1e-05}, "b": {"900 K": 5.4e-05}, "c": {"900 K": 6.4e-05}}, "undoped_carriers_of_each_sign_per_cm3": {"900 K": 600000000000000.0}, "fermi_level_below_the_valence_band_top_eV": {"300 K": [-0.11, -0.05, 0.03, 0.17], "600 K": [-0.27, -0.15, -0.03, 0.14], "900 K": [-0.47, -0.3, -0.11, 0.1]}, "conductivity_mass_in_electron_masses": {"300 K": [1.8, 1.8, 1.8, 1.9], "600 K": [1.9, 1.9, 1.9, 2.0], "900 K": [2.1, 2.1, 2.1, 2.3]}, "seebeck_mass_in_electron_masses": {"300 K": [1.9, 1.9, 1.9, 2.7], "600 K": [2.3, 2.3, 2.3, 3.0], "900 K": [2.8, 2.8, 2.8, 3.2]}, "highest_power_factor_over_relaxation_time_1e10_W_per_m_K2_s": {"300 K": 8.7, "600 K": 30, "900 K": 49}, "doping_at_that_power_factor_per_cm3": {"300 K": 1e+21, "600 K": 1e+21, "900 K": 1e+21}, "seebeck_coefficient_at_that_power_factor_microvolt_per_K": {"300 K": 77, "600 K": 147, "900 K": 200}, "with_a_coefficient_of_at_least_100_microvolt_per_K": {"highest_power_factor_over_relaxation_time_1e10_W_per_m_K2_s": {"300 K": 6.4}, "doping_at_that_power_factor_per_cm3": {"300 K": 4e+20}, "seebeck_coefficient_at_that_power_factor_microvolt_per_K": {"300 K": 101}}, "gap_of_these_bands_eV": 1.97}, "ground_state": {"method": "r²SCAN+rVV10", "program": "dft", "energy_above_hull_meV_per_atom": 35, "magnetic_order": "none"}, "notes_on_the_results": {"notes": ["The bands have a gap of 1.97 eV, against a gap of 2.09 eV without spin–orbit coupling.", "The sums count the calculated bands' states within 1.2 eV of the band edges, with BoltzTraP2's limit on the Fermi function's argument (fd._FD_XMAX) set to 60. For the second set, our script finds the mean squared velocity at each energy in bins of 0.005 meV, on up to eight randomly shifted k-meshes.", "BoltzTraP2 interpolated the bands from 1,663 k-points that symmetry leaves distinct, and misses further points near the edges by about 1 meV. The crystal's lattice planes lie up to 12.1 Å apart, so each k-point near a band edge was put on a line of 16 across the zone, at right angles to those planes. As a check, the sums were repeated with lines of half as many, and with a Fourier series that is smoother from one line to the next, each time with other random shifts. That changes the given tables of Seebeck coefficients and conductivities by 3% or less, with a coefficient's size taken as at least 86 μV/K and at most 500.", "The undoped values hang on the gap, and the coefficient above all on the assumption that electrons and holes have the same relaxation time. At 900 K they hold only for a perfect crystal, since a real one's defects can outnumber so few carriers. At 300 and 600 K so few carriers cross the gap that they aren't given.", "The highest power factor is sought among the dopings of 10¹⁷ to 10²¹ per cm³ that give the coefficient the carriers' own sign, and leave the Fermi level within 0.5 eV of the gap. At 300, 600 and 900 K it is still rising at one of those limits. At 300 K its coefficient is under 100 μV/K in size, so the carriers' own conduction of heat would leave a poor thermoelectric.", "The remaining notes are on the crystal's structure and ground state.", "The crystal lies 35 meV per atom above another structure of this formula, a measured one (COD 9012701) in space group P4/nmm."]}, "run_times": {"this_property": ["r²SCAN single point, 2 runs (8 atoms): 8 s (80 k-points) and 11 s (256 k-points) on 4 vCPUs (AMD EPYC).", "r²SCAN single point with band energies, 3 runs (8 atoms, 80 k-points): from 7 s (bands at 17 k-points) to 14 s (bands at 99 k-points) on 4 vCPUs (AMD EPYC), summing to 29 s.", "r²SCAN+SOC single point with band energies, 3 runs (8 atoms, 80 k-points): from 10 s (bands at 66 k-points) to 24 s (bands at 179 k-points) on 16 vCPUs (Intel Xeon), summing to 52 s.", "r²SCAN+SOC single point with band energies, 6 runs (8 atoms, 80 k-points): from 2.0 min (bands at 216 k-points) to 6.1 min (bands at 217 k-points) on 4 vCPUs (Intel Xeon), summing to 29 min.", "BoltzTraP2, band interpolation and Boltzmann transport, 3 runs (8 atoms, 8 bands): from 14 s (878 irreducible k-points) to 36 s (1,663 irreducible k-points) on 4 vCPUs (AMD EPYC), summing to 82 s.", "Together these used 2.3 vCPU-hours."]}}